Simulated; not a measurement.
{"formula": "CaPdSn", "space_group": "P-62m", "property": "Mössbauer parameters", "of": {"nucleus": "119Sn"}, "method": {"name": "r²SCAN", "program": "dft", "known_error": "In our tests its isomer shifts missed 27 measured ones by 0.12 mm/s on average, and its splittings were typically a quarter off, and too large for tin(II)."}, "notes": ["The parameters are for atoms at rest. Velocities are for the γ ray of 23.87 keV. The splitting has the sign of eQVzz, for the excited level's tabulated quadrupole moment Q of −132 mb (Stone, IAEA, INDC(NDS)-0833, 2021).", "The isomer shift is against CaSnO₃ or SnO₂, from the density at the nucleus by a straight line that is fitted to the measured shifts of 27 sites. How well it ranks similar crystals hasn't been tested.", "Spin–orbit coupling is left out, which can move the gradients at and beside Sn. In our tests it moved some heavy elements' by next to nothing, and Bi's in Bi₂Se₃ by over half."], "caution": "The crystal's structure or ground state is in some doubt; see the notes after the results.", "values": {"sites": {"Sn": {"isomer_shift_mm_per_s": 1.87, "quadrupole_splitting_mm_per_s": -0.74, "Vzz_1e21_V_per_m2": 8.89, "asymmetry": 0.23, "Vzz_axis": "at right angles to c"}}}, "structure": {"cell": {"a": 7.415, "c": 4.22}, "sites": [["Ca", "3f", 0.409, 0, 0], ["Pd", "1a", 0, 0, 0], ["Pd", "2d", "1/3", "2/3", 0.5], ["Sn", "3g", 0.7473, 0, 0.5]], "relaxed_in": "r²SCAN", "starting_structure": "a calculated one from the Open Quantum Materials Database"}, "ground_state": {"method": "r²SCAN", "program": "dft", "energy_above_hull_meV_per_atom": 38, "magnetic_order": "none"}, "notes_on_the_results": {"notes": ["By Löwdin's projections, Sn's valence shell holds 1.42 s and 2.97 p electrons, of which the p orbital along the axis of Vzz holds 0.88 electrons, and the two across it 1.05 each on average. These counts move charge from anions to cations, so they compare only between sites with like neighbours, and to about 0.03 electron. In our tests an imbalance of under 0.2 electron followed the gradient poorly. In a few test crystals an s electron was worth about +3.6 mm/s of shift, and a p electron −0.4.", "The remaining notes are on the crystal's structure and ground state.", "The crystal lies 38 meV per atom above another structure of this formula, one from the Materials Project in space group Pnma."]}, "run_times": {"this_property": ["r²SCAN single point with electric field gradients (9 atoms, 2,299 k-points): 18 s on 16 vCPUs (AMD EPYC).", "r²SCAN single point with electric field gradients (9 atoms, 1,215 k-points): 48 s on 4 vCPUs (Intel Xeon).", "r²SCAN single point (9 atoms, 588 k-points): 32 s on 4 vCPUs (Intel Xeon).", "Together these used 10 vCPU-minutes."]}}